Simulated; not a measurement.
{"material": "ZrO2 with Al on 6.25% of the cation sites and compensating vacancies on 1.56% of the O sites, with the dopants filling adjacent cation planes in turn, normal to the polar phase's b axis, stress-free", "wanted": "its permittivity, stiffness and piezoelectric constants", "series": ["ZrO2 with 2 Al on cation sites and 1 anion vacancy, in a cell of 32 formula units, stress-free: the dopants' arrangement changes", "ZrO2 with 2 X on cation sites and 1 anion vacancy, in a cell of 32 formula units, with the dopants filling adjacent cation planes in turn, normal to the polar phase's b axis, stress-free: the element X changes", "ZrO2 with 2n Al on cation sites and n anion vacancies, in a cell of 32 formula units, with the dopants filling adjacent cation planes in turn, normal to the polar phase's b axis, stress-free: the number n changes"], "method": "Plane-wave PAW DFT in our DFT code, at 0 K, in a neutral periodic cell of 32 formula units, Zr30Al2O63, with a smooth cutoff centred at 570 eV (510 in HSE06). Structures were searched with the learned potential PET-MAD, and relaxed on the forces of r²SCAN+rVV10. Vacancies and guest anions are on the lowest sites that a search of each stress-free phase found. The search for the tetragonal phase leans against forms in which Hf and Zr lose their eighth bond, so such a form can lie lower. The cell's edges are relaxed and its angles held, but for the monoclinic one. Values in r²SCAN, PBEsol, LDA and HSE06 are each relaxed again in that functional, on its own lattice. Gaps are between the last filled and the first empty level on four k-points that include Γ, after a search for lower electronic states. Optical permittivities and Born charges are by perturbation theory, on k-points that our DFT code refines. The ions' harmonic response, the stiffness and the Berry phases are by finite differences on the k-point (¼, ¼, ¼), and in HSE06 on those four points.", "definitions": "Permittivities are relative and at fixed strain, stiffnesses are at fixed field, and piezoelectric constants are the proper ones. All are those of one domain, with no part from moving walls, hopping defects or a change of phase. Axes 1, 2 and 3 are x, y and z, which lie along or near each cell's a, b and c. In the polar phase a is the long axis, and c points along the polarisation as counted from the fluorite structure. The tetragonal phase has a cell like the fluorite's, and its fourfold axis is that of its largest shift, which is usually a. d33f is along c, with the plane across it clamped. A mean is a third of the trace. The effective polar frequency is that at which one vibration with all the Born charges' strength would give the ions' part of the permittivity. The shifts are means along axis 3, for a field or a strain along it, and linearity is tested only there. Coordinations are Hoppe's effective ones.", "known_errors": ["Mean errors of r²SCAN+rVV10 against measurements at room temperature, with marks that were set beforehand: monoclinic and polar fluorites' static permittivity, 17% on 4 values (mark 25%); bulk yttria-stabilised zirconia's static permittivity, 21% on 4 values (mark 20%) and 44% on 1 change with doping, which misses; doped tetragonal and cubic films' static permittivity, 41% on 6 values (mark 25%), which misses; yttria-stabilised zirconia's optical permittivity, 9% on 1 value (mark 10%).", "For HfO2 and its alloys alone, the sizes were off by these amounts: static permittivity −31 to +145% (8 values).", "For ZrO2 and its alloys alone, the sizes were off by these amounts: static permittivity −11 to +27% (6 values); optical permittivity +9% (1 value).", "Laboratories differ by up to about half on these permittivities. Stiffnesses, piezoelectric constants, strained films and uncompensated vacancies weren't checked against measurements.", "Against denser k-meshes, in one or two doped cells, the semilocal permittivities, stiffnesses and e33 moved by 0.2% at most, and the shears' e by under 2%, but the one k-point splits tetragonal HfO2's two equal principal values by up to 6%.", "In 16 polar cells VASP, along our DFT code's patterns of shifts, differed on average by 2.9% in the ions' part of ε33, 3.7% in e33 and 0.6% in C33.", "In 3 doped hafnias, the standard deviation between two or three quasi-random arrangements was 0 to 2% in the monoclinic phase's mean static permittivity, 1 to 5% in the polar one's, 18 to 39% in the tetragonal one's and 7 to 43% in e33.", "In 5 doped zirconias, the standard deviation between two or three quasi-random arrangements was 0 to 1% in the monoclinic phase's mean static permittivity, 1 to 10% in the polar one's, 2 to 7% in the tetragonal one's and 3 to 32% in e33."], "phases": {"polar orthorhombic (Pca2₁)": {"mean_static_permittivity": {"r²SCAN+rVV10": 26.9, "r²SCAN": 27.7, "PBEsol": 28.0, "LDA": 26.6, "HSE06": 26.5}, "static_permittivity_11_22_33": {"r²SCAN+rVV10": [20.1, 27.8, 32.9], "r²SCAN": [20.5, 29.0, 33.8], "PBEsol": [21.3, 29.5, 33.1], "LDA": [20.3, 27.5, 32.1], "HSE06": [19.9, 27.7, 32.0]}, "mean_optical_permittivity": {"r²SCAN+rVV10": 4.91, "r²SCAN": 4.88, "PBEsol": 5.35, "LDA": 5.34, "HSE06": 4.55}, "e33_C_per_m2": {"r²SCAN+rVV10": -1.83, "r²SCAN": -1.64, "PBEsol": -1.76, "LDA": -2.02, "HSE06": -1.57}, "e31_C_per_m2": {"r²SCAN+rVV10": -1.78, "r²SCAN": -2.04, "PBEsol": -1.72, "LDA": -1.14, "HSE06": -2.19}, "e32_C_per_m2": {"r²SCAN+rVV10": -1.89, "r²SCAN": -1.8, "PBEsol": -1.81, "LDA": -1.85, "HSE06": -1.7}, "e15_C_per_m2": {"r²SCAN+rVV10": -0.22, "r²SCAN": -0.27, "PBEsol": -0.22, "LDA": -0.12, "HSE06": -0.3}, "e24_C_per_m2": {"r²SCAN+rVV10": 0.89, "r²SCAN": 0.88, "PBEsol": 0.9, "LDA": 0.97, "HSE06": 0.74}, "d33_pm_per_V": {"r²SCAN+rVV10": -3.3, "r²SCAN": -2.8, "PBEsol": -3.2, "LDA": -4.2, "HSE06": -2.7}, "d31_pm_per_V": {"r²SCAN+rVV10": -4.0, "r²SCAN": -6.2, "PBEsol": -3.9, "LDA": -0.6, "HSE06": -7.5}, "d32_pm_per_V": {"r²SCAN+rVV10": -2.9, "r²SCAN": -2.4, "PBEsol": -2.8, "LDA": -3.3, "HSE06": -1.8}, "d15_pm_per_V": {"r²SCAN+rVV10": -3.7, "r²SCAN": -5.4, "PBEsol": -3.9, "LDA": -1.7, "HSE06": -6.5}, "d24_pm_per_V": {"r²SCAN+rVV10": 12.6, "r²SCAN": 12.9, "PBEsol": 13.4, "LDA": 13.9, "HSE06": 10.4}, "d33f_pm_per_V": {"r²SCAN+rVV10": -5.08, "r²SCAN": -4.74, "PBEsol": -5.01, "LDA": -5.4, "HSE06": -4.55}, "C11_C22_C33_GPa": {"r²SCAN+rVV10": [312, 381, 383], "r²SCAN": [287, 379, 383], "PBEsol": [304, 367, 368], "LDA": [343, 385, 383], "HSE06": [278, 390, 391]}, "C23_C13_C12_GPa": {"r²SCAN+rVV10": [127, 96, 128], "r²SCAN": [128, 86, 119], "PBEsol": [124, 96, 126], "LDA": [131, 115, 145], "HSE06": [129, 79, 114]}, "C44_C55_C66_GPa": {"r²SCAN+rVV10": [74, 61, 98], "r²SCAN": [72, 52, 92], "PBEsol": [70, 59, 95], "LDA": [73, 69, 105], "HSE06": [76, 48, 93]}, "Hill_bulk_and_shear_moduli_GPa": {"r²SCAN+rVV10": [195, 91], "r²SCAN": [187, 86], "PBEsol": [190, 87], "LDA": [209, 94], "HSE06": [184, 86]}, "gap_eV": {"r²SCAN+rVV10": 4.1, "r²SCAN": 4.18, "PBEsol": 3.68, "LDA": 3.63, "HSE06": 5.35}, "lattice_constants_A": {"r²SCAN+rVV10": [5.267, 5.049, 5.084], "r²SCAN": [5.288, 5.059, 5.097], "PBEsol": [5.252, 5.04, 5.072], "LDA": [5.201, 5.006, 5.033], "HSE06": [5.274, 5.043, 5.083]}, "what_explains_them_in_r²SCAN+rVV10": {"volume_per_cation_site_A3": 33.8, "density_g_per_cm3": 5.832, "by_element": {"Al": {"coordination": 5.2, "bond_A": 1.909, "bader_charge_e": 2.59, "mean_born_charge_e": 3.31, "shift_against_O_pm_per_MV_per_cm": 0.68, "shift_against_O_pm_per_percent_of_strain": -1.08}, "Zr": {"coordination": 6.5, "bond_A": 2.135, "bader_charge_e": 2.69, "mean_born_charge_e": 5.33, "shift_against_O_pm_per_MV_per_cm": 1.25, "shift_against_O_pm_per_percent_of_strain": -1.28}, "O": {"coordination": 3.2, "bond_A": 2.118, "bader_charge_e": -1.36, "mean_born_charge_e": -2.64}}, "largest_shear_stress_that_the_held_shape_leaves_GPa": 1.0, "anions'_mean_polar_shift_A": 0.224, "vacancies'_and_guest_anions'_sites": [{"what": "anion vacancy", "bonded_sites": ["Al", "Zr", "Zr"], "nearest_dopant_A": 2.0}], "effective_polar_frequency_per_cm": 288, "ions'_part_of_the_permittivity_33": {"linear": 28.0, "between fields of ±1 MV/cm": 28.2}, "with_the_ions_clamped": {"e33_C_per_m2": 0.57, "C33_GPa": 433}, "ions'_part_of_e33_C_per_m2": {"linear": -2.4, "between strains of ±0.5%": -2.4}}}, "tetragonal (P4₂/nmc)": {"mean_static_permittivity": {"r²SCAN+rVV10": 34.4, "r²SCAN": 38.1, "PBEsol": 35.8, "LDA": 32.2, "HSE06": 35.6}, "static_permittivity's_principal_values": {"r²SCAN+rVV10": [24.8, 37.8, 40.5], "r²SCAN": [23.7, 44.3, 46.2], "PBEsol": [29.4, 36.6, 41.5], "LDA": [30.1, 30.4, 35.9], "HSE06": [24.0, 40.5, 42.1]}, "mean_optical_permittivity": {"r²SCAN+rVV10": 5.02, "r²SCAN": 5.0, "PBEsol": 5.49, "LDA": 5.47, "HSE06": 4.67}, "Hill_bulk_and_shear_moduli_GPa": {"r²SCAN+rVV10": [199, 73]}, "gap_eV": {"r²SCAN+rVV10": 4.46, "r²SCAN": 4.48, "PBEsol": 3.92, "LDA": 3.95, "HSE06": 5.65}, "lattice_constants_A": {"r²SCAN+rVV10": [5.13, 5.078, 5.071], "r²SCAN": [5.159, 5.085, 5.081], "PBEsol": [5.096, 5.073, 5.062], "LDA": [5.041, 5.04, 5.025], "HSE06": [5.131, 5.069, 5.064]}, "share_of_Hf_and_Zr_with_eight_bonds_of_those_that_vacancies_allow": {"r²SCAN+rVV10": 0.99, "r²SCAN": 0.95, "PBEsol": 0.99, "LDA": 0.99, "HSE06": 0.99}, "what_explains_them_in_r²SCAN+rVV10": {"volume_per_cation_site_A3": 33.02, "density_g_per_cm3": 5.969, "by_element": {"Al": {"coordination": 4.0, "bond_A": 1.809, "bader_charge_e": 2.58, "mean_born_charge_e": 3.13, "shift_against_O_pm_per_MV_per_cm": 0.88}, "Zr": {"coordination": 6.8, "bond_A": 2.157, "bader_charge_e": 2.7, "mean_born_charge_e": 5.4, "shift_against_O_pm_per_MV_per_cm": 1.38}, "O": {"coordination": 3.2, "bond_A": 2.122, "bader_charge_e": -1.37, "mean_born_charge_e": -2.67}}, "largest_shear_stress_that_the_held_shape_leaves_GPa": 0.4, "anions'_mean_tetragonal_shift_along_a_b_c_A": [0.21, 0.12, 0.09], "vacancies'_and_guest_anions'_sites": [{"what": "anion vacancy", "bonded_sites": ["Zr", "Zr", "Zr", "Zr"], "nearest_dopant_A": 5.4}], "effective_polar_frequency_per_cm": 252, "ions'_part_of_the_permittivity_33": {"linear": 35.4, "between fields of ±1 MV/cm": 35.5}}}, "monoclinic (P2₁/c)": {"mean_static_permittivity": {"r²SCAN+rVV10": 19.7, "r²SCAN": 19.7, "PBEsol": 20.5, "LDA": 19.2, "HSE06": 18.9}, "static_permittivity's_principal_values": {"r²SCAN+rVV10": [17.0, 20.1, 21.8], "r²SCAN": [17.1, 20.2, 22.0], "PBEsol": [18.0, 20.9, 22.4], "LDA": [16.8, 19.7, 21.2], "HSE06": [16.5, 19.4, 20.9]}, "mean_optical_permittivity": {"r²SCAN+rVV10": 4.74, "r²SCAN": 4.72, "PBEsol": 5.16, "LDA": 5.16, "HSE06": 4.4}, "Hill_bulk_and_shear_moduli_GPa": {"r²SCAN+rVV10": [176, 79]}, "gap_eV": {"r²SCAN+rVV10": 4.08, "r²SCAN": 4.17, "PBEsol": 3.64, "LDA": 3.59, "HSE06": 5.35}, "lattice_constants_A": {"r²SCAN+rVV10": [5.324, 5.124, 5.178], "r²SCAN": [5.346, 5.141, 5.185], "PBEsol": [5.303, 5.113, 5.176], "LDA": [5.249, 5.072, 5.142], "HSE06": [5.329, 5.133, 5.168]}, "what_explains_them_in_r²SCAN+rVV10": {"angles_deg": [90.0, 90.0, 99.2], "volume_per_cation_site_A3": 34.86, "density_g_per_cm3": 5.655, "by_element": {"Al": {"coordination": 4.6, "bond_A": 1.886, "bader_charge_e": 2.59, "mean_born_charge_e": 3.44, "shift_against_O_pm_per_MV_per_cm": 0.75}, "Zr": {"coordination": 6.5, "bond_A": 2.132, "bader_charge_e": 2.68, "mean_born_charge_e": 5.23, "shift_against_O_pm_per_MV_per_cm": 0.59}, "O": {"coordination": 3.3, "bond_A": 2.115, "bader_charge_e": -1.36, "mean_born_charge_e": -2.6}}, "largest_shear_stress_that_the_held_shape_leaves_GPa": 1.4, "vacancies'_and_guest_anions'_sites": [{"what": "anion vacancy", "bonded_sites": ["Al", "Zr", "Zr"], "nearest_dopant_A": 2.1}], "effective_polar_frequency_per_cm": 343, "ions'_part_of_the_permittivity_33": {"linear": 15.3, "between fields of ±1 MV/cm": 15.3}}}}, "changes": {"from": "ZrO2 with Al on 6.25% of the cation sites and compensating vacancies on 1.56% of the O sites, stress-free", "the polar phase's mean static permittivity": {"r²SCAN+rVV10": -2.6, "r²SCAN": -2.0, "PBEsol": -3.2, "LDA": -4.4, "HSE06": -1.6, "methods_agree_on_the_sign": "yes"}, "the polar phase's e33, in C/m²": {"r²SCAN+rVV10": -0.42, "r²SCAN": -0.57, "PBEsol": -0.27, "LDA": 0.02, "HSE06": -0.63, "methods_agree_on_the_sign": "no"}, "the polar phase's d33 with its plane clamped, in pm/V": {"r²SCAN+rVV10": -0.89, "r²SCAN": -1.77, "PBEsol": 0.14, "LDA": 2.81, "HSE06": -2.05, "methods_agree_on_the_sign": "no"}, "the tetragonal phase's mean static permittivity": {"r²SCAN+rVV10": -7.1, "r²SCAN": -9.0, "PBEsol": -8.5, "LDA": -4.2, "HSE06": -9.8, "methods_agree_on_the_sign": "yes"}, "the monoclinic phase's mean static permittivity": {"r²SCAN+rVV10": 0.7, "r²SCAN": 0.4, "PBEsol": 0.6, "LDA": 0.3, "HSE06": 0.3, "methods_agree_on_the_sign": "yes"}}, "r²SCAN+rVV10_structure_of_the_polar_phase": {"cell_A": [[10.535, 0.0, 0.0], [0.0, 10.098, 0.0], [0.0, 0.0, 10.168]], "fractional_positions": {"Al": "0.9446 0.9672 0.9700; 0.9749 0.0039 0.4904", "Zr": "0.0117 0.7633 0.7525; 0.0159 0.7655 0.2590; 0.9900 0.4886 0.9996; 0.9868 0.4954 0.5057; 0.0155 0.2461 0.7458; 0.0096 0.2625 0.2659; 0.7664 0.9979 0.7359; 0.7732 0.9937 0.2431; 0.7344 0.7532 0.0005; 0.7434 0.7583 0.4966; 0.7685 0.4894 0.7548; 0.7666 0.4934 0.2504; 0.7406 0.2540 0.0016; 0.7364 0.2588 0.5006; 0.4852 0.9878 0.0026; 0.4903 0.9894 0.5013; 0.5162 0.7545 0.7487; 0.5158 0.7588 0.2544; 0.4891 0.4949 0.0003; 0.4842 0.4922 0.5003; 0.5181 0.2600 0.7501; 0.5174 0.2580 0.2506; 0.2668 0.9945 0.7544; 0.2645 0.9910 0.2603; 0.2287 0.7602 0.0084; 0.2337 0.7620 0.5091; 0.2604 0.4978 0.7492; 0.2616 0.4953 0.2486; 0.2536 0.2600 0.9905; 0.2358 0.2521 0.4995", "O": "0.8498 0.8566 0.8630; 0.9034 0.8700 0.6109; 0.8615 0.8595 0.3644; 0.8931 0.8540 0.1098; 0.9304 0.5930 0.8321; 0.8229 0.5978 0.5839; 0.9279 0.5972 0.3345; 0.8191 0.5880 0.0749; 0.8678 0.3517 0.8759; 0.8872 0.3572 0.6258; 0.8655 0.3588 0.3775; 0.8909 0.3541 0.1276; 0.9329 0.0850 0.8269; 0.8263 0.0950 0.5664; 0.9363 0.0915 0.3302; 0.8509 0.0928 0.0686; 0.6061 0.8905 0.8735; 0.6438 0.8872 0.6218; 0.6162 0.8942 0.3734; 0.6412 0.8919 0.1234; 0.6786 0.6515 0.8276; 0.5714 0.6570 0.5705; 0.6811 0.6561 0.3242; 0.5691 0.6576 0.0776; 0.6178 0.3898 0.8770; 0.6378 0.3933 0.6256; 0.6143 0.3916 0.3755; 0.6408 0.3900 0.1249; 0.6851 0.1566 0.8246; 0.5765 0.1521 0.5799; 0.6876 0.1589 0.3199; 0.5769 0.1508 0.0770; 0.3555 0.8603 0.8799; 0.3945 0.8611 0.6283; 0.3650 0.8559 0.3806; 0.3899 0.8577 0.1292; 0.4300 0.5940 0.8253; 0.3218 0.5947 0.5784; 0.4288 0.5911 0.3220; 0.3181 0.5890 0.0742; 0.3684 0.3634 0.8699; 0.3883 0.3552 0.6224; 0.3610 0.3579 0.3716; 0.3933 0.3570 0.1209; 0.4292 0.1028 0.8366; 0.3234 0.0925 0.5795; 0.4336 0.0945 0.3294; 0.3087 0.0918 0.0801; 0.0893 0.8882 0.9051; 0.1525 0.8740 0.6548; 0.1045 0.8996 0.4029; 0.1456 0.8801 0.1500; 0.1767 0.6559 0.8361; 0.0754 0.6486 0.5883; 0.1798 0.6580 0.3354; 0.0751 0.6387 0.0951; 0.1173 0.3893 0.8730; 0.1384 0.3827 0.6240; 0.1124 0.3966 0.3755; 0.1367 0.3565 0.1230; 0.1766 0.1525 0.8352; 0.0695 0.1398 0.5723; 0.1790 0.1598 0.3198"}}, "run_times": ["one phase's search with PET-MAD, and its r²SCAN+rVV10 relaxations in our DFT code, 6 runs (95 atoms): 360 to 1,291 s each on 8 vCPUs (AMD EPYC, Intel Xeon).", "r²SCAN+rVV10 relaxations and responses to fields and strains, for 3 phases, in our DFT code (95 atoms): 7,452 s on 16 vCPUs (Intel Xeon).", "the phases relaxed again in r²SCAN, in our DFT code, with steps from PET-MAD (95 atoms): 171 s on 8 vCPUs (AMD EPYC).", "r²SCAN relaxations and responses to fields and strains, for 3 phases, in our DFT code (95 atoms): 1,004 s on 16 vCPUs (AMD EPYC).", "the phases relaxed again in PBEsol, in our DFT code, with steps from PET-MAD (95 atoms): 183 s on 8 vCPUs (Intel Xeon).", "PBEsol relaxations and responses to fields and strains, for 3 phases, in our DFT code (95 atoms): 863 s on 16 vCPUs (AMD EPYC).", "the phases relaxed again in LDA, in our DFT code, with steps from PET-MAD (95 atoms): 178 s on 8 vCPUs (Intel Xeon).", "LDA relaxations and responses to fields and strains, for 3 phases, in our DFT code (95 atoms): 2,125 s on 16 vCPUs (Intel Xeon).", "HSE06 relaxations and responses to fields and strains, for 3 phases, in our DFT code (95 atoms): 14,119 s on 16 vCPUs (AMD EPYC)."]}